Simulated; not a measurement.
{"material": "amorphous Sb₄₃Ge₁₁Se₂₅Te₂₁", "nominal_atomic_percent": {"Ge": 11.0, "Sb": 43.0, "Se": 25.0, "Te": 21.0}, "how_its_cells_were_made": "A learned potential (a NEP) cooled 6 melts of about 100 atoms (starting temperature 1200 K) at 0.7 to 6.3 K/ps, under 0.3 GPa, and another, PET-MAD, annealed them. VASP, in r²SCAN+rVV10 without spin, then relaxed each glass's atoms and volume at 0 K. The melts were cooled under a load, which was chosen to bring six trial glasses near their measured densities. So fast a quench leaves more disorder than a real glass has, and the composition may really crystallise or unmix.", "cell": "Number 1 of 6. One cell's values scatter about the glass's.", "atoms_in_the_cell": {"Ge": 11, "Sb": 42, "Se": 25, "Te": 21}, "structure": {"method": "A learned potential's quench, last relaxed in r²SCAN+rVV10 by our DFT code.", "cubic_cell_side_angstrom": 14.665, "positions_angstrom": {"Ge": [[6.04, 0.97, 10.82], [10.37, 11.61, 7.96], [12.72, 10.94, 4.38], [5.1, 1.78, 4.58], [11.79, 3.86, 2.02], [2.13, 7.97, 8.81], [13.64, 3.64, 5.54], [6.98, 13.22, 4.81], [5.05, 0.34, 2.54], [4.51, 3.18, 13.03], [4.45, 8.97, 11.24]], "Sb": [[0.52, 6.12, 7.81], [7.35, 11.48, 10.92], [8.06, 8.07, 12.95], [1.06, 3.98, 9.8], [1.74, 9.64, 3.85], [4.0, 8.66, 7.01], [0.57, 9.82, 14.63], [0.55, 9.84, 9.77], [3.38, 0.59, 6.37], [3.16, 0.02, 0.65], [8.15, 13.0, 8.52], [13.83, 5.28, 11.62], [2.24, 2.69, 14.47], [6.21, 9.43, 2.3], [9.92, 1.06, 8.79], [13.0, 7.05, 9.48], [4.63, 4.38, 4.96], [8.87, 1.81, 2.28], [3.88, 6.88, 0.21], [7.27, 14.4, 1.09], [7.12, 5.37, 3.84], [1.65, 0.83, 11.72], [8.78, 4.87, 13.95], [9.21, 10.09, 4.95], [9.25, 9.44, 0.5], [13.27, 14.51, 13.83], [0.7, 11.51, 7.44], [10.86, 11.19, 13.46], [11.36, 4.96, 8.35], [1.66, 12.91, 2.51], [3.28, 6.58, 10.78], [8.11, 4.3, 10.96], [12.39, 0.32, 7.36], [11.1, 14.31, 11.03], [5.46, 3.52, 7.58], [3.73, 12.98, 9.49], [0.31, 5.6, 2.98], [7.52, 6.91, 7.63], [13.53, 2.97, 8.14], [9.68, 9.74, 11.22], [11.5, 7.58, 0.52], [12.71, 14.55, 3.05]], "Se": [[5.2, 5.94, 8.51], [5.24, 5.46, 13.13], [10.71, 6.37, 12.95], [11.22, 9.09, 3.62], [4.27, 2.79, 10.7], [8.92, 6.53, 9.82], [6.99, 8.55, 4.68], [3.61, 9.86, 1.91], [13.78, 1.41, 1.26], [1.42, 14.28, 9.42], [6.19, 6.95, 1.47], [14.62, 8.51, 2.15], [4.77, 13.0, 3.89], [11.12, 12.49, 5.85], [5.24, 0.1, 8.12], [0.74, 3.19, 4.07], [13.87, 1.72, 11.98], [3.08, 11.06, 6.44], [0.89, 13.46, 13.24], [6.95, 11.66, 6.64], [2.84, 2.94, 7.37], [5.89, 9.45, 9.41], [13.6, 5.01, 0.81], [6.87, 3.38, 2.04], [4.58, 13.82, 11.78]], "Te": [[9.9, 5.86, 2.08], [10.77, 3.3, 10.61], [11.63, 1.85, 5.0], [13.04, 9.34, 12.94], [8.58, 4.59, 6.3], [8.76, 13.67, 12.4], [1.25, 6.86, 12.81], [13.89, 12.09, 1.25], [10.47, 2.59, 14.52], [8.53, 12.47, 2.86], [5.71, 9.71, 13.41], [12.61, 5.89, 4.86], [2.72, 7.18, 4.8], [7.53, 1.05, 5.37], [3.11, 4.54, 1.77], [13.98, 9.37, 6.22], [2.53, 10.76, 11.57], [0.31, 14.18, 4.65], [6.74, 1.9, 13.37], [10.07, 9.05, 7.52], [12.17, 11.99, 9.8]]}}, "density": {"method": "The volume that VASP's r²SCAN+rVV10 gave after the learned potential's quench.", "known_error": "It was about 4% under the measured density in 32 chalcogenide glasses and films.", "g_per_cm3": 5.56}, "thermal_conductivity": {"method": "Calculated by the harmonic theory of Allen and Feldman, in r²SCAN+rVV10 without spin, by our plane-wave PAW DFT code. That relaxed the cell's atoms again at its volume, to 0.003 eV/Å, and found its force constants by perturbation theory, at 300 eV and Γ. They were interpolated to 4×4×4 wavevectors, with the long-ranged forces of the Born charges. A mode's diffusivity sums its couplings to the others by the heat flux, and we gave that sum's delta function a Gaussian's standard deviation of 0.31 meV, which is four spacings of the lower half of the modes. The modes have Bose–Einstein statistics, and the structure is frozen at every temperature. Anharmonicity, the long free paths of sound waves, any electrons' heat and a film's interfaces are left out.", "known_error": "It usually reads low, and it failed its check on changes. For about 35 chalcogenide glasses and films at room temperature, it gave a median of about 0.75 of the measured value, and 0.6 to 1.15 for eight in ten. Most bulk selenides read about 0.7, as did Ge₂Sb₂Te₅, the best-measured film, while one laboratory's films and two Te-rich glasses mostly read high. It followed the changes among bulk Ge–Ga–Se glasses, but among like tellurides it did worse than assuming none. Other temperatures are unchecked, and many such glasses soften or crystallise below 600 K.", "at_300_k_w_per_m_k": 0.147, "along_x_y_and_z_at_300_k_w_per_m_k": [0.136, 0.142, 0.163], "by_temperature_w_per_m_k": {"100 K": 0.136, "150 K": 0.142, "200 K": 0.145, "250 K": 0.146, "300 K": 0.147, "400 K": 0.147, "500 K": 0.147, "600 K": 0.148}}, "dielectric_response": {"method": "Perturbation theory in r²SCAN+rVV10 by our DFT code, on one shifted k-point, with the ions' part from the harmonic modes at Γ. One soft mode can dominate that part in a cell.", "known_error": "These weren't checked against measurements, and defect levels in a quenched cell's gap can inflate them. In 99 chalcogenide cells the electronic constant was a median 6% above that of a method in VASP, and the static one 9%. In this cell, the program warned that the k-points may be too few for this response.", "electronic_dielectric_constant": 16.9, "static_dielectric_constant": 39.0, "mean_born_charges_e": {"Ge": 1.81, "Sb": 2.04, "Se": -2.51, "Te": -2.03}}, "notes_on_the_results": {"remarks": ["1 of the 6 melts showed Bragg peaks at first, and ended amorphous only when cooled again, faster."]}, "run_times": ["r²SCAN+rVV10 relaxation, perturbation theory with a field and Allen–Feldman sums in our DFT code (99 atoms): 1,219 s on 16 vCPUs (AMD EPYC)."]}